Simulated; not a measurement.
{"formula": "La2NiCuC", "space_group": "P4/mmm", "property": "optical response and colour of a metal", "method": {"name": "r²SCAN", "program": "dft", "known_error": "In our tests on 21 metals, its reflectance near 633 nm missed the measured one by 4 percentage points in the median, but by 19 to 28 in copper, TiN and AuAl₂, and in an earlier test by 38 in VN."}, "notes": ["The spectrum is that of independent particles, without local fields or spin–orbit coupling. The free electrons' damping isn't calculated, but taken as 0.1 eV. The transitions between bands are smeared by 0.1 eV, and their lifetimes, which would smooth peaks and dips, are left out.", "A reflectance is a flat surface's at normal incidence, and the colour is that of its mirror reflection in daylight. They and ε are means over polarisations. The film is free-standing and has that mean ε, and the sunlight is AM1.5G. The sphere is far smaller than the wavelength, and a value for a range is a mean over photon energy. The dip is the lowest clear local minimum from 390 to 750 nm, and its place is only rough.", "r²SCAN puts the filled d bands of Cu too high, so any transitions from them begin too low, in a true metal by some tenths of an eV. r²SCAN misplaces the f levels of La, so the transitions from or to them are unreliable.", "The lowest plasmon is taken as the first energy at which ε₁ rises through zero with an ε₂ under 2, or under 5 if that zero is sharp. The strongest peak of energy loss can lie far higher."], "values": {"unscreened_plasma_energy_of_free_electrons_eV": 4.3, "least_unscreened_plasma_energy_over_polarisations_eV": 3.68, "polarisation_of_plasmon_and_onset": "along c", "lowest_plasmon_eV": 7.79, "interband_onset_eV": null, "reflectance_percent": {"450 nm": 44, "550 nm": 56, "633 nm": 49, "650 nm": 48}, "permittivity_at_633_nm": {"ε1": 0.59, "ε2": 14}, "dip_in_reflectance": {"wavelength_nm": 660, "reflectance_percent": 48}, "interband_ε2": {"0.5 eV": 33, "0.75 eV": 25, "1 eV": 23, "1.25 eV": 21, "1.5 eV": 20, "2 eV": 14, "3 eV": 8.1, "5 eV": 6.1}, "colour_CIELAB": {"L*": 79, "a*": -9, "b*": 9, "C*": 13}, "sunlight_absorbed_by_an_opaque_piece_percent": 45, "daylight_through_a_10_nm_film_percent": 30, "width_of_hyperbolic_range_eV": 0.0, "absorption_of_a_small_sphere_in_water_um2_per_um3": {"400 to 700 nm": 23, "700 to 1350 nm": 7.3}, "mean_interband_ε2_from_800_to_2500_nm": 24}, "structure": {"cell": {"a": 5.33, "c": 3.617}, "sites": [["La", "2e", 0, 0.5, 0.5], ["Ni", "1a", 0, 0, 0], ["Cu", "1c", 0.5, 0.5, 0], ["C", "1b", 0, 0, 0.5]], "relaxed_in": "r²SCAN", "starting_structure": "a calculated one from the Alexandria database"}, "ground_state": {"method": "r²SCAN", "program": "dft", "energy_above_hull_meV_per_atom": 58, "magnetic_order": "none"}, "notes_on_the_results": {"notes": ["The free electrons' plasma energy is 4.30 eV (3.7 across c and 5.3 along c). The plasmon is given for light polarised along c, where the crystal conducts best. That polarisation's ε₁ first rises through zero at 3.77 eV, but with an ε₂ of 6.8 that is too damped to count as a plasmon. The lowest zero that is sharp, or has little loss, is the plasmon at 7.79 eV. By axis, the lowest plasmons are: none under 8 eV (a zero at 1.42 eV is too damped) across c and 7.79 eV (a zero at 3.77 eV is too damped) along c.", "For light polarised along c, the ε₂ of the transitions between bands is already over 1 at 0.3 eV, the lowest energy that is looked at, so no onset is given. A clear window, in which it stays under 1 just above the plasmon, is looked for only where the plasmon lies under 5 eV.", "At 633 nm, by axis, ε is 6.3 + 12i across c and −11 + 16i along c. Depending on the polarisation, it reflects 40% across c and 66% along c, a contrast of 26 points.", "The absorption of a small sphere of it in water has no strong, clear peak between 0.5 and 5 eV, but rises to 85 μm² per μm³ by 5 eV. The sphere's plasmon needs ε₁ near −3.5 and a small ε₂.", "From 1.43 eV to 2.32 eV, ε₁ is negative for one polarisation and positive for another, and that is the widest of several such stretches. But to count as hyperbolic it has to be larger in size than ε₂ in both, and no such range is 0.05 eV wide. Within that stretch it comes nearest at 1.96 eV, where ε is 6.3 + 12i across c and −11 + 16i along c."]}, "run_times": {"this_property": ["r²SCAN single point with independent-particle optics (5 atoms, 588 k-points, 294-point k-mesh for the optics, 92 bands, k·p interpolation between the k-points): 42 s on 4 vCPUs (Intel Xeon)."]}}